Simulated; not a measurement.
{"formula": "UO2(OH)2", "space_group": "Cmce", "property": "large polarons", "method": {"name": "r²SCAN+rVV10, by Fröhlich's model and Feynman's solution of it, from the band masses, the Born charges and the vibrations at Γ, with the response to a field in r²SCAN", "program": "dft", "known_error": "In our tests on six simple semiconductors and halides, the electrons' coupling lay within 20% of the value that follows from measurements in five (listed by Devreese, arXiv:cond-mat/0004497) and was half of it in CuCl (whose measured phonon we took from memory), and holes, edges of d or f bands and compounds of Pb, Bi or Po weren't tested."}, "notes": ["Spin–orbit coupling is left out. Where an edge is made of the levels of U, other than s levels, it can change that carrier's mass severalfold, and the other values change with the mass.", "Masses are in electron masses, at the polar phonons' energy from each band edge, and α is the Fröhlich coupling. The model leaves out short-range forces, which can trap a carrier whatever its α.", "Here k is in the reciprocal vectors of the cell that is given.", "The remaining notes are on the crystal's structure and ground state.", "Where empty 5f levels set the gap, that in r²SCAN+rVV10 can be far narrower than a hybrid functional's, and we haven't tested it against measurement.", "With spin–orbit coupling a gap in r²SCAN+rVV10 is usually too narrow, so it needn't be nearer the real one than the gap without."], "caution": "Some of these results are doubtful; see the notes after them.", "structure": {"cell": {"a": 4.211, "b": 10.221, "c": 6.83}, "sites": [["U", "4a", 0, 0, 0], ["O", "8f", 0, 0.0707, 0.3501], ["O", "8f", 0, 0.1618, 0.9004], ["H", "8f", 0, 0.1665, 0.3548]], "relaxed_in": "r²SCAN+rVV10", "starting_structure": "a calculated one from the Materials Project"}, "values": {"electron_frohlich_coupling": 5.17, "electron_polaron_binding_meV": 344, "electron_polaron_mass_m_e": null, "hole_frohlich_coupling": 3.43, "hole_polaron_binding_meV": 214, "hole_polaron_mass_m_e": 5.4, "mean_longitudinal_polar_phonon_meV": 58}, "ground_state": {"method": "r²SCAN+rVV10", "program": "dft", "energy_above_hull_meV_per_atom": 0, "magnetic_order": "none"}, "notes_on_the_results": {"notes": ["ε∞ is 3.91 and ε₀ is 9.42, and 1/ε∞ − 1/ε₀, as a mean over directions, is 0.145. The longitudinal polar modes that screen most lie between 39 and 121 meV. One mean stands for them only roughly.", "Electrons, at the zone-boundary point k = (0, 1, 0): the conductivity mass is 4.3, and α uses ⟨√m⟩² = 5.6. Summed over the polar modes, α is 5.17, and with a mean phonon of 62 meV the length √(ħ/2mω) is 3.3 Å. The polaron is bound by 344 meV, and its mass is 78. With the band's anisotropy, the coupling is taken to add to the polaron's mass as α = 7.30 would in a round band. By direction and band, the masses run from about 2.7 to 71 or more, so one mass stands for them only roughly. The polaron's mass counts as no value, since at so strong a coupling it rises steeply with any error in α, and the carrier may trap itself.", "Holes, at Γ: the conductivity mass is 2.0, and α uses ⟨√m⟩² = 2.2. Summed over the polar modes, α is 3.43, and with a mean phonon of 59 meV the length √(ħ/2mω) is 5.3 Å. The polaron is bound by 214 meV, and its mass is 5.4. With the band's anisotropy, the coupling is taken to add to the polaron's mass as α = 4.13 would in a round band. By direction and band, the masses run from about 1.0 to 3.6 or more, so one mass stands for them only roughly. So heavy a carrier, with so short a length, may really be a small polaron, which this model doesn't describe."]}, "run_times": {"this_property": ["r²SCAN+rVV10 finite-difference Γ-point phonons with their ground state (14 atoms, 120 k-points): 4.2 min on 16 vCPUs (AMD EPYC).", "r²SCAN DFPT permittivity and Born charges with their ground state (14 atoms, 120 k-points, 480-point k-mesh for the field's response in a reduced basis, 672-point k-mesh for the sum of the electric susceptibility): 2.1 min on 16 vCPUs (AMD EPYC).", "r²SCAN+rVV10 single point with band energies, 7 runs (14 atoms, 72 k-points): from 6 s (bands at 1 k-point) to 11 s (bands at 56 k-points) on 4 vCPUs, summing to 61 s.", "Together these used 1.8 vCPU-hours."]}}